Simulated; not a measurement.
{"formula": "C12H12Br2CdN2O2", "space_group": "P-1", "property": "large polarons", "method": {"name": "r²SCAN+rVV10, by Fröhlich's model and Feynman's solution of it, from the band masses, the Born charges and the vibrations at Γ, with the response to a field in r²SCAN", "program": "dft", "known_error": "In our tests on six simple semiconductors and halides, the electrons' coupling lay within 20% of the value that follows from measurements in five (listed by Devreese, arXiv:cond-mat/0004497) and was half of it in CuCl (whose measured phonon we took from memory), and holes, edges of d or f bands and compounds of Pb, Bi or Po weren't tested."}, "notes": ["Spin–orbit coupling is left out. Where an edge is made of the levels of Br, other than s levels, it can change that carrier's mass severalfold, and the other values change with the mass.", "Masses are in electron masses, at the polar phonons' energy from each band edge, and α is the Fröhlich coupling. The model leaves out short-range forces, which can trap a carrier whatever its α.", "Here k is in the reciprocal vectors of the cell that is given.", "The remaining notes are on the crystal's structure and ground state.", "The gap in r²SCAN+rVV10 is typically 20 to 30% too narrow, by our tests."], "structure": {"cell": {"a": 4.011, "b": 7.966, "c": 9.972, "alpha": 83.56, "beta": 83.28, "gamma": 84.32}, "sites": [["N", "2i", 0.0224, 0.2136, 0.7972], ["H", "2i", 0.0359, 0.6003, 0.0653], ["H", "2i", 0.0717, 0.909, 0.6873], ["H", "2i", 0.1689, 0.4154, 0.332], ["H", "2i", 0.1951, 0.5907, 0.7535], ["H", "2i", 0.3896, 0.6125, 0.1505], ["H", "2i", 0.3374, 0.7063, 0.5263], ["Cd", "1a", 0, 0, 0], ["C", "2i", 0.0242, 0.508, 0.7216], ["C", "2i", 0.1151, 0.6182, 0.1634], ["C", "2i", 0.1921, 0.2382, 0.6802], ["C", "2i", 0.264, 0.9472, 0.6072], ["C", "2i", 0.3555, 0.1132, 0.5914], ["C", "2i", 0.409, 0.8349, 0.5164], ["O", "2i", 0.2161, 0.4004, 0.6263], ["Br", "2i", 0.4208, 0.188, 0.1024]], "relaxed_in": "r²SCAN+rVV10", "starting_structure": "a measured one from the Crystallography Open Database"}, "values": {"electron_frohlich_coupling": 3.6, "electron_polaron_binding_meV": 83, "electron_polaron_mass_m_e": 4.8, "hole_frohlich_coupling": 5.24, "hole_polaron_binding_meV": 124, "hole_polaron_mass_m_e": null, "mean_longitudinal_polar_phonon_meV": 22}, "ground_state": {"method": "r²SCAN+rVV10", "program": "dft", "energy_above_hull_meV_per_atom": 217, "magnetic_order": "none"}, "notes_on_the_results": {"notes": ["ε∞ is 3.34 and ε₀ is 4.81, and 1/ε∞ − 1/ε₀, as a mean over directions, is 0.0917. The longitudinal polar modes that screen most lie between 11 and 110 meV. One mean stands for them only roughly.", "Electrons, at the zone-boundary point k = (0, 0, 0.5): the conductivity mass is 1.9, and α uses ⟨√m⟩² = 2.1. Summed over the polar modes, α is 3.60, and with a mean phonon of 22 meV the length √(ħ/2mω) is 9.1 Å. The polaron is bound by 82.9 meV, and its mass is 4.8. With the band's anisotropy, the coupling is taken to add to the polaron's mass as α = 4.03 would in a round band. By direction and band, the masses run from about 1.1 to 5.0 or more, so one mass stands for them only roughly.", "Holes, at a point near k = (0.47, −0.16, 0.25): the conductivity mass is 3.8, and α uses ⟨√m⟩² = 4.4. Summed over the polar modes, α is 5.24, and with a mean phonon of 22 meV the length √(ħ/2mω) is 6.3 Å. The polaron is bound by 124 meV, and its mass is 25. With the band's anisotropy, the coupling is taken to add to the polaron's mass as α = 5.93 would in a round band. By direction and band, the masses run from about 2.3 to 14 or more, so one mass stands for them only roughly. The polaron's mass counts as no value, since at so strong a coupling it rises steeply with any error in α, and the carrier may trap itself. Another valley at Γ, 0.13 eV further from the gap, is left out."]}, "run_times": {"this_property": ["r²SCAN+rVV10 finite-difference Γ-point phonons with their ground state (31 atoms, 56 k-points): 12 min on 16 vCPUs (Intel Xeon).", "r²SCAN DFPT permittivity and Born charges with their ground state (31 atoms, 56 k-points, further k-points of its own for the field's response): 19 s on 16 vCPUs (AMD EPYC).", "r²SCAN+rVV10 single point with band energies, 6 runs (31 atoms, 36 k-points): from 8 s (bands at 1 k-point) to 56 s (bands at 393 k-points) on 16 vCPUs (Intel Xeon), summing to 2.5 min.", "Together these used 3.9 vCPU-hours."]}}